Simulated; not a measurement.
{"material": "amorphous SiO₂/largely crystalline HfO₂ with an oxide layer of 75% Sn and 25% Nb", "family": "dipole layers between amorphous silica and largely crystalline hafnia", "design": {"dopant": "Sn", "codopant": "Nb", "share": 25}, "added_cations_1e14_per_cm2": {"Nb": 1.81, "Sn": 5.44}, "method": "Learned potentials made this structure. NEP89 quenched the two films, and PET-MAD relaxed them, and then, with every mass set to 25 u, melted the middle of the stack at 5000 K, held it at 3200 K for 4.5 ps, cooled it to 1400 K in 9 ps and then to 100 K, and relaxed it. r²SCAN at 500 eV (PAW, Γ point, dipole correction) then relaxed it for up to 12 steps, towards 0.12 eV/Å. Atoms tagged 0 stayed where the potentials put them, and those tagged 2 moved as one body. The undoped stacks' and crystalline oxides' values were calculated beforehand in the DFT code, with the same PAW files. A threshold shift is the vacuum step of a blank, which is the same stack with a layer of HfO₂, less this stack's.", "check_against_measurements": "This method missed its check: for six elements, differences between mean shifts were 0.32 V off, where 0.25 was allowed and predicting no change gives 0.44. That supports a large change's direction, and not its size. The other quantities are unchecked. No measured shift was compared for Nb. No measured shift was compared for Sn.", "limits": "There is no silicon channel, gate metal or fixed charge, and the layer was put at the interface by hand. The potentials have no explicit long-range electrostatics. PET-MAD's energies favour large dipoles more than r²SCAN's do, so it probably exaggerates differences between layers. The slab's free faces can set its gap. The melt's height is fixed by an assumed volume for each oxide, which the added thickness mostly repeats.", "note": "This is one small glass. Its step scatters from glass to glass by 0.6 to 1.2 V, depending on the layer, so only the mean of many is a prediction. A state's shares are as the DFT code divides it among the atoms, and another division would give other shares.", "zero_of_the_shifts": "The blank only adds HfO₂ to HfO₂, which should shift nothing, yet its vacuum step lies 0.26 ± 0.05 V from that of the stack with no layer, for an unknown cause. So the zero of these shifts is unsure by about that much, and those from the blank were mostly more negative than the measured ones. This layer's mean shift is negative from the blank and positive from the stack with no layer, so the calculation doesn't show which way it moves a threshold.", "threshold_shift_of_all_cells_V": {"mean": -0.129, "standard_error": 0.076, "cells": 112, "mean_from_the_stack_with_no_layer": 0.129}, "left_out_of_the_mean_because": "the gap was under 0.2 eV", "r2SCAN": {"vacuum_step_hafnia_less_silica_eV": -2.276, "slab_gap_eV": 0.018, "highest_filled_state_shares": {"O": 0.96, "Si": 0.04, "Hf": 0.0, "Nb": 0.0, "Sn": 0.0}, "lowest_empty_state_shares": {"O": 0.57, "Si": 0.0, "Hf": 0.05, "Nb": 0.0, "Sn": 0.38}, "threshold_shift_V": 1.26, "largest_force_left_eV_per_angstrom": 0.08, "dopants": {"Nb": {"effective_coordination_number": 5.03, "oxygen_bond_angstrom": 1.928, "share_of_its_oxygens_on_Si": 0.55, "share_of_its_oxygens_on_Hf": 0.27}, "Sn": {"effective_coordination_number": 4.77, "oxygen_bond_angstrom": 2.029, "share_of_its_oxygens_on_Si": 0.24, "share_of_its_oxygens_on_Hf": 0.6}}, "Si_O_Si_bridges": 41, "oxygens_on_one_Si": 13, "O_O_bonds": 0}, "structure_from_the_learned_potentials": {"cell_angstrom": [10.5, 10.5, 30.0], "elements": "O Si O O O Si Si Si Si O O Si O O O O Si O O O O O O Si O Si O O O O O Si O O O O Si O O Si O O Si O Si Si O O O Si Si Si Si O Si Si O Si O O O Si Si O O O O O O O O O O Hf O O O Hf Hf Hf O O O Hf O O O O Hf Hf Hf Hf O Hf Hf O O O O O Hf Hf O O O Hf Hf Hf O O O O O O O Hf O O O O O O O Hf O O Hf Hf Hf O O Hf O O O O Hf O O O O O O Hf Nb O O O O Sn Sn O O O O O Sn O Sn O Nb O O O O O O Sn Sn", "tags": "1001110111111100000110001101011101111010101110000101000111010000011100012222111221212111111121221122212122212222111211122112121221112211221122121111111111111111111111111", "positions_angstrom": [[3.763, 10.46, 12.397], [4.524, 10.298, 6.084], [1.972, 4.996, 6.63], [3.217, 0.146, 9.876], [1.205, 0.119, 11.655], [3.587, 3.002, 12.686], [3.104, 3.962, 7.201], [8.023, 6.03, 11.318], [5.548, 8.032, 11.373], [0.575, 8.226, 10.78], [8.696, 5.42, 12.674], [0.621, 9.168, 12.072], [0.744, 4.682, 15.5], [7.294, 2.297, 9.88], [4.598, 0.019, 7.722], [3.506, 0.895, 5.421], [0.924, 6.164, 7.096], [7.426, 4.479, 6.478], [9.435, 8.549, 8.794], [0.274, 6.955, 18.806], [8.989, 2.62, 11.774], [1.912, 10.171, 7.026], [0.801, 6.593, 8.665], [9.848, 1.529, 6.429], [7.084, 0.871, 12.147], [7.374, 2.799, 15.464], [3.828, 8.836, 5.86], [0.159, 3.931, 13.141], [4.62, 3.964, 6.533], [0.536, 7.498, 15.152], [3.989, 4.494, 12.196], [10.281, 7.434, 9.609], [3.237, 8.404, 8.379], [2.801, 2.216, 11.525], [4.728, 6.026, 14.322], [3.208, 7.954, 15.156], [2.723, 0.602, 11.33], [7.57, 10.186, 7.678], [8.201, 3.651, 16.623], [2.565, 8.672, 6.904], [9.747, 9.209, 12.969], [9.697, 3.078, 6.835], [9.028, 3.814, 12.903], [4.291, 7.064, 11.862], [3.956, 5.913, 12.922], [2.15, 1.126, 6.304], [9.974, 0.565, 7.742], [9.91, 5.659, 6.712], [6.497, 2.114, 7.065], [1.35, 4.415, 14.083], [7.138, 0.727, 6.494], [8.09, 1.452, 11.007], [8.919, 4.444, 7.183], [8.658, 4.427, 8.802], [4.135, 9.626, 9.007], [7.339, 3.876, 9.581], [5.196, 8.873, 10.019], [1.906, 7.569, 14.29], [6.092, 4.233, 8.68], [1.768, 8.515, 13.035], [2.488, 2.455, 7.2], [8.942, 10.105, 8.56], [6.124, 3.7, 7.136], [1.508, 7.546, 6.422], [8.492, 1.073, 5.649], [7.182, 4.712, 10.923], [8.788, 0.257, 10.109], [9.237, 6.475, 10.376], [3.309, 4.565, 8.666], [6.03, 0.002, 5.548], [0.724, 1.404, 5.572], [2.23, 5.966, 13.6], [3.781, 2.747, 22.761], [5.531, 3.864, 23.042], [0.284, 5.274, 22.56], [5.524, 5.234, 24.511], [7.33, 4.335, 18.92], [7.148, 0.44, 20.532], [5.765, 8.376, 19.02], [7.284, 1.281, 24.152], [7.282, 0.024, 22.57], [5.786, 2.874, 15.816], [2.03, 10.484, 24.524], [7.365, 5.613, 20.55], [7.278, 7.998, 22.753], [5.721, 5.428, 16.834], [1.759, 9.295, 20.827], [9.096, 6.692, 20.667], [1.978, 8.208, 19.138], [2.236, 3.195, 18.951], [9.118, 8.18, 19.251], [0.319, 5.443, 20.472], [3.769, 5.274, 22.56], [5.551, 3.05, 19.31], [9.035, 3.862, 23.045], [9.028, 5.237, 24.512], [5.667, 1.716, 20.679], [5.628, 4.328, 20.935], [9.036, 10.485, 24.522], [5.532, 10.485, 24.525], [5.529, 9.115, 23.052], [3.963, 5.94, 20.575], [3.778, 0.023, 22.568], [0.159, 9.524, 18.74], [0.284, 2.747, 22.763], [3.775, 6.526, 24.146], [2.032, 3.865, 23.049], [0.252, 0.175, 20.497], [0.283, 0.025, 22.564], [0.277, 7.999, 22.756], [5.535, 2.427, 24.572], [2.024, 7.678, 24.575], [2.39, 6.609, 17.329], [5.88, 9.02, 12.585], [9.119, 9.327, 20.92], [3.782, 1.278, 24.152], [4.046, 2.274, 18.213], [8.368, 9.07, 16.313], [7.673, 9.632, 18.892], [2.034, 2.427, 24.579], [5.529, 7.675, 24.574], [7.407, 7.028, 18.672], [9.202, 6.429, 16.718], [7.276, 6.528, 24.141], [1.765, 2.557, 17.066], [7.274, 5.273, 22.556], [4.162, 9.605, 16.323], [9.029, 9.115, 23.048], [0.283, 1.276, 24.152], [1.388, 1.434, 19.411], [2.013, 6.561, 20.576], [1.162, 0.638, 17.25], [7.285, 2.748, 22.758], [9.025, 7.677, 24.573], [9.624, 1.318, 17.695], [1.746, 3.935, 20.832], [2.027, 9.115, 23.049], [3.777, 7.998, 22.762], [3.89, 7.749, 19.444], [7.985, 3.399, 14.075], [2.028, 5.235, 24.522], [9.032, 2.428, 24.579], [9.098, 4.098, 20.75], [0.277, 6.529, 24.146], [5.506, 0.295, 13.118], [2.562, 3.323, 13.973], [2.571, 9.597, 17.703], [0.479, 10.447, 15.568], [6.922, 7.197, 11.281], [8.998, 2.815, 18.938], [9.747, 9.113, 14.946], [5.634, 10.123, 17.597], [0.298, 4.314, 18.581], [5.826, 9.419, 20.741], [9.063, 1.407, 20.446], [4.903, 7.783, 17.096], [7.599, 5.484, 17.209], [5.796, 6.829, 20.567], [3.808, 2.59, 16.176], [7.158, 1.778, 18.612], [4.132, 6.231, 16.195], [7.789, 1.236, 15.483], [3.84, 4.542, 19.177], [3.127, 0.787, 15.833], [3.393, 4.518, 16.23], [5.446, 10.285, 14.868], [4.817, 2.179, 13.281], [7.643, 0.274, 17.189], [0.561, 5.854, 17.037]]}, "structure_after_r2SCAN": {"cell_angstrom": [10.5, 10.5, 30.0], "elements": "O Si O O O Si Si Si Si O O Si O O O O Si O O O O O O Si O Si O O O O O Si O O O O Si O O Si O O Si O Si Si O O O Si Si Si Si O Si Si O Si O O O Si Si O O O O O O O O O O Hf O O O Hf Hf Hf O O O Hf O O O O Hf Hf Hf Hf O Hf Hf O O O O O Hf Hf O O O Hf Hf Hf O O O O O O O Hf O O O O O O O Hf O O Hf Hf Hf O O Hf O O O O Hf O O O O O O Hf Nb O O O O Sn Sn O O O O O Sn O Sn O Nb O O O O O O Sn Sn", "tags": "1001110111111100000110001101011101111010101110000101000111010000011100012222111221212111111121221122212122212222111211122112121221112211221122121111111111111111111111111", "positions_angstrom": [[4.012, 10.56, 12.5], [4.524, 10.298, 6.084], [1.972, 4.996, 6.63], [3.309, 0.116, 9.963], [1.425, 0.128, 11.784], [3.885, 3.052, 12.623], [3.104, 3.962, 7.201], [8.155, 6.031, 11.304], [5.739, 8.101, 11.247], [0.657, 8.286, 10.778], [8.904, 5.418, 12.616], [0.9, 9.134, 12.112], [1.255, 4.767, 15.518], [7.368, 2.341, 9.947], [4.598, 0.019, 7.722], [3.506, 0.895, 5.421], [0.924, 6.164, 7.096], [7.426, 4.479, 6.478], [9.435, 8.549, 8.794], [1.289, 7.087, 18.841], [9.356, 2.732, 11.588], [1.912, 10.171, 7.026], [0.801, 6.593, 8.665], [9.848, 1.529, 6.429], [7.469, 1.012, 12.228], [8.071, 2.788, 15.429], [3.828, 8.836, 5.86], [0.535, 4.122, 13.096], [4.62, 3.964, 6.533], [1.25, 7.57, 15.278], [4.275, 4.519, 12.051], [10.342, 7.479, 9.614], [3.237, 8.404, 8.379], [3.034, 2.242, 11.528], [5.291, 6.028, 14.086], [3.898, 8.048, 14.993], [2.936, 0.623, 11.438], [7.57, 10.186, 7.678], [8.918, 3.747, 16.461], [2.565, 8.672, 6.904], [10.129, 9.147, 13.149], [9.697, 3.078, 6.835], [9.432, 3.865, 12.784], [4.512, 7.14, 11.784], [4.344, 5.919, 12.801], [2.15, 1.126, 6.304], [9.974, 0.565, 7.742], [9.91, 5.659, 6.712], [6.497, 2.114, 7.065], [1.758, 4.506, 14.055], [7.138, 0.727, 6.494], [8.342, 1.561, 10.973], [8.919, 4.444, 7.183], [8.658, 4.427, 8.802], [4.135, 9.626, 9.007], [7.343, 3.91, 9.592], [5.307, 8.867, 9.885], [2.52, 7.644, 14.263], [6.092, 4.233, 8.68], [2.126, 8.455, 12.962], [2.488, 2.455, 7.2], [8.942, 10.105, 8.56], [6.124, 3.7, 7.136], [1.508, 7.546, 6.422], [8.492, 1.073, 5.649], [7.239, 4.756, 10.937], [8.887, 0.294, 10.086], [9.359, 6.463, 10.359], [3.309, 4.565, 8.666], [6.03, 0.002, 5.548], [0.724, 1.404, 5.572], [2.719, 6.015, 13.614], [4.721, 2.762, 22.756], [6.471, 3.879, 23.037], [1.224, 5.289, 22.555], [6.464, 5.25, 24.506], [8.07, 4.431, 18.882], [7.975, 0.486, 20.57], [6.605, 8.45, 18.992], [8.224, 1.296, 24.147], [8.221, 0.039, 22.565], [6.498, 2.786, 15.811], [2.97, 10.499, 24.519], [8.216, 5.662, 20.534], [8.218, 8.013, 22.748], [6.612, 5.549, 16.43], [2.711, 9.385, 20.82], [9.969, 6.678, 20.468], [2.91, 8.302, 19.16], [3.114, 3.238, 18.985], [9.985, 8.172, 19.048], [1.272, 5.543, 20.466], [4.709, 5.29, 22.556], [6.4, 3.087, 19.313], [9.974, 3.877, 23.04], [9.967, 5.252, 24.507], [6.492, 1.75, 20.698], [6.526, 4.344, 20.951], [9.976, 10.5, 24.517], [6.471, 10.5, 24.52], [6.468, 9.13, 23.047], [4.864, 5.963, 20.587], [4.718, 0.038, 22.563], [1.052, 9.594, 18.686], [1.223, 2.762, 22.758], [4.714, 6.541, 24.141], [2.971, 3.88, 23.044], [1.1, 0.144, 20.495], [1.222, 0.04, 22.559], [1.217, 8.014, 22.751], [6.475, 2.442, 24.567], [2.963, 7.693, 24.57], [3.299, 6.707, 17.218], [6.13, 9.19, 12.348], [10.097, 9.236, 20.874], [4.722, 1.293, 24.147], [4.893, 2.309, 18.209], [9.258, 9.08, 16.571], [8.527, 9.708, 18.962], [2.974, 2.442, 24.574], [6.469, 7.69, 24.569], [8.124, 7.104, 18.618], [10.075, 6.481, 17.171], [8.216, 6.543, 24.136], [2.585, 2.615, 17.086], [8.214, 5.288, 22.551], [4.962, 9.651, 16.289], [9.969, 9.13, 23.043], [1.223, 1.291, 24.147], [2.165, 1.506, 19.412], [2.94, 6.65, 20.659], [1.992, 0.681, 17.269], [8.225, 2.763, 22.753], [9.964, 7.692, 24.568], [10.432, 1.317, 17.7], [2.719, 3.994, 20.868], [2.967, 9.13, 23.044], [4.716, 8.013, 22.757], [4.795, 7.72, 19.385], [8.508, 3.285, 13.961], [2.968, 5.25, 24.518], [9.972, 2.443, 24.574], [10.012, 4.134, 20.758], [1.217, 6.544, 24.141], [5.858, 0.406, 13.056], [2.919, 3.393, 13.922], [3.453, 9.687, 17.726], [1.291, 10.478, 15.578], [7.104, 7.243, 11.252], [9.898, 2.784, 19.045], [10.478, 9.186, 15.074], [6.476, 10.14, 17.565], [1.468, 4.519, 18.61], [6.69, 9.445, 20.756], [9.911, 1.378, 20.535], [5.691, 7.831, 16.962], [8.384, 5.516, 17.182], [6.674, 6.878, 20.643], [4.543, 2.643, 16.187], [8.015, 1.837, 18.672], [4.937, 6.298, 16.01], [8.577, 1.243, 15.536], [4.762, 4.593, 19.156], [3.878, 0.835, 15.847], [4.172, 4.576, 16.149], [6.121, 10.349, 14.768], [5.158, 2.28, 13.22], [8.481, 0.35, 17.267], [1.488, 5.924, 17.07]]}, "run_times": ["melt and quench of 2 cells with the learned potential PET-MAD, 64 runs (169 atoms): 3,264 to 5,570 s each on 4 vCPUs (AMD EPYC, Intel Xeon).", "r²SCAN relaxation, 126 runs (169 atoms): 157 to 1,310 s each on 16 vCPUs (AMD EPYC, Intel Xeon).", "HSE06 single point, 3 runs (169 atoms): 434 to 859 s each on 16 vCPUs (AMD EPYC, Intel Xeon)."]}